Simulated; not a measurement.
{"formula": "Mn3Pd12Ge", "space_group": "P4/mmm", "property": "magnetic moments under pressure", "method": {"name": "r²SCAN, from cells of slightly less and more volume with the shape and atoms relaxed, at 0 K", "program": "dft", "known_error": "In our tests of r²SCAN on three strongly magnetic metals, the net moment's fall with pressure was within 12% of the measured one in two of them, but three times too small in YFe₂, and in 29 crystals whose d ln m/d ln V was 1 or more, another meta-GGA found no magnetic order in half, and typically differed by a factor of two in the rest."}, "notes": ["The remaining notes are on the crystal's structure and ground state.", "r²SCAN can give a metal moments that are too large, or that the real one lacks, and can choose the wrong order."], "caution": "The crystal's structure or ground state is in some doubt; see the notes after the results.", "structure": {"cell": {"a": 3.906, "c": 15.553}, "sites": [["Mn", "1a", 0, 0, 0], ["Mn", "2g", 0, 0, 0.2504], ["Pd", "1c", 0.5, 0.5, 0], ["Pd", "1d", 0.5, 0.5, 0.5], ["Pd", "2h", 0.5, 0.5, 0.251], ["Pd", "4i", 0, 0.5, 0.1252], ["Pd", "4i", 0, 0.5, 0.3769], ["Ge", "1b", 0, 0, 0.5]], "relaxed_in": "r²SCAN", "starting_structure": "a calculated one from the Alexandria database"}, "values": {"log_moment_slope_with_log_volume": 0.35, "hydrostatic_bulk_modulus_GPa": 165}, "ground_state": {"method": "r²SCAN", "program": "dft", "energy_above_hull_meV_per_atom": 29, "magnetic_order": "ferromagnetic", "kind_of_order_is_decided_in_this_method": false}, "notes_on_the_results": {"notes": ["With 2% less and more volume (steps of 0.02 in ln V), and the shape and atoms relaxed, in the same magnetic order, the pressure changes by +3.47 and −3.12 GPa, which is a bulk modulus of 165 GPa. Each 1% of volume changes a by 0.33% and c by 0.34%.", "The integral of the spin density's size, which is 1.00 μB per atom, changes by −0.74% when squeezed and by +0.65% when stretched, so d ln m/d ln V is 0.35. The net moment changes by −0.132 and +0.117 μB per formula unit.", "The remaining notes are on the crystal's structure and ground state.", "The magnetic order is undecided, since the lowest states are too close to rank with confidence."]}, "run_times": {"this_property": ["r²SCAN relaxation in a fixed cell, 5 runs (16 atoms, 392 k-points, spin-polarised): from 33 s (1 step) to 82 s (3 steps) on 16 vCPUs (Intel Xeon), summing to 4.8 min."]}}